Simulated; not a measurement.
{"material": "amorphous Zn₇₃Ga₁₄In₇Sn₆ oxide", "family": "amorphous oxide semiconductors", "design": {"base": "Zn", "second": "Sn", "second_percent": 6, "third": "Ga", "third_percent": 14, "fourth": "In", "fourth_percent": 7}, "nominal_atomic_percent": {"Ga": 6.47, "In": 3.23, "O": 53.81, "Sn": 2.77, "Zn": 33.72}, "method": "One cell of this glass, which learned potentials quenched from the melt and DFT then relaxed. One cell's values scatter about the glass's. Springs kept the hot anions from pairing. So fast a quench leaves more disorder than a real glass has, and the composition may really crystallise or unmix. VASP then calculated the cells in r²SCAN+rVV10 at one k-point, without spin. A cell counts as relaxed if no force is over 0.15 eV/Å. A learned potential proposes how the ions follow a strain or a field, and directions in which it slides are pinned. That can leave one cell's modulus a fifth too high. The moduli are Voigt's averages, an upper bound. Neighbours are counted within 1.32 times the cation's usual distance to its three nearest anions, and their means are over the cations. The mean bond length averages each kind of bond's median. The formation energy is from the elements' crystals and molecules, whose runs had their own cutoff and k-meshes, with no correction. The electrons' responses are plain r²SCAN's. ε∞ is from our DFT code, by perturbation theory on a 3×3×3 mesh, with the cells as VASP had relaxed them. The ions' part of κ is VASP's, with Born charges from a finite field at one k-point. The spectrum is VASP's, of independent electrons on a 3×3×3 mesh, with the empty bands raised by HSE06's shift. Tauc's line is fitted where α is 30,000 to 200,000 per cm, and no gap is given where it ends well below the cells' lowest transitions. The index is at 633 nm, from our DFT code's ε∞, with that spectrum's dispersion.", "check_against_measurements": {"summary": "Against measurements on dense films and bulk glasses of oxides and oxynitrides, this method's mean error, and its root-mean-square error in a change, were: density 1% low and 5% (45 cases); Young's modulus 18% low and 21% (29 cases); index 1% high and 3% (34 cases); dielectric constant κ 3% low and 37% (76 cases); Tauc gap 13% low and 23% (31 cases, and 1 with no value). Over amorphous materials of all sorts, they were 1% high and 2% for 50 bond lengths, and 1% high and 13% for 53 coordination numbers. No formation energy or thermal conductivity was compared. Those cases had ε∞ from VASP's finite field at one k-point, so the index and κ with our DFT code's ε∞ haven't been compared with measurements.", "properties": {"density": {"bar": "met", "least_change_taken_as_resolved": "12%"}, "Young's modulus": {"bar": "missed, with an error in a change of 21% (23% among films), against a bar of 11% and 64% for predicting no change", "least_change_taken_as_resolved": "26%"}, "refractive index": {"bar": "missed, with an error in a change of 4.1% among films, against a bar of 3.5% and 19% for predicting no change", "least_change_taken_as_resolved": "7%"}, "dielectric constant κ": {"bar": "missed, with an error in a change of 37% (45% among films), against a bar of 15% and 90% for predicting no change", "least_change_taken_as_resolved": "57%"}, "mean bond length": {"bar": "missed, with an error in a change of 2.7% among films, against a bar of 2% and 22% for predicting no change", "least_change_taken_as_resolved": "4%"}, "mean coordination number": {"bar": "missed, with an error in a change of 13% (15% among films), against a bar of 10% and 69% for predicting no change", "least_change_taken_as_resolved": "17%"}}}, "atoms_in_the_cell": {"Ga": 7, "In": 3, "O": 55, "Sn": 3, "Zn": 34}, "density_g_per_cm3": 5.669, "youngs_modulus_gpa": 103.833, "mean_coordination": 4.383, "mean_bond_length_angstrom": 1.984, "formation_energy_ev_per_atom": -1.67, "static_dielectric_constant": 13.289, "refractive_index": 2.077, "bulk_modulus_gpa": 99.258, "shear_modulus_gpa": 39.163, "electronic_dielectric_constant": 4.083, "hse06_gap_between_levels_at_gamma_ev": 2.673, "failures": [], "structure_from_the_learned_potential": {"cubic_cell_side_angstrom": 10.831, "positions_angstrom": {"Ga": [[5.158, 1.829, 3.517], [1.693, 2.032, 8.164], [5.265, 9.63, 7.826], [6.666, 1.626, 0.922], [9.981, 7.074, 1.431], [7.797, 3.725, 7.787], [0.629, 7.881, 6.545]], "In": [[10.33, 10.1, 2.414], [4.713, 10.201, 0.781], [7.972, 9.494, 10.418]], "O": [[2.068, 1.254, 6.522], [10.793, 2.077, 8.76], [5.603, 0.852, 10.448], [3.109, 6.212, 9.883], [4.529, 2.756, 2.033], [4.207, 9.126, 9.26], [1.562, 2.233, 3.275], [3.543, 7.925, 4.09], [4.269, 2.943, 4.956], [8.82, 0.075, 3.613], [3.653, 8.376, 1.038], [8.194, 0.611, 0.703], [3.547, 5.798, 6.705], [5.783, 5.735, 4.305], [4.765, 3.736, 9.766], [2.31, 3.714, 8.315], [7.064, 3.406, 1.076], [10.462, 1.263, 5.54], [5.168, 8.763, 6.219], [6.245, 8.632, 0.44], [8.951, 7.932, 9.3], [1.211, 9.029, 9.777], [5.777, 6.629, 8.969], [6.756, 2.411, 4.274], [8.323, 5.092, 8.921], [6.154, 4.077, 7.108], [4.17, 0.362, 4.302], [7.916, 7.603, 6.408], [6.432, 8.438, 3.462], [0.583, 6.589, 7.896], [2.181, 8.955, 6.834], [6.996, 9.654, 8.424], [0.672, 7.217, 4.892], [2.774, 5.233, 3.304], [8.802, 3.125, 6.395], [1.089, 10.137, 3.9], [5.04, 0.725, 7.604], [0.011, 6.284, 10.718], [2.779, 0.049, 1.372], [8.037, 0.484, 6.422], [7.936, 2.281, 9.036], [9.32, 10.746, 9.262], [1.929, 3.394, 0.624], [10.365, 9.35, 6.849], [8.91, 8.731, 1.502], [0.082, 0.857, 0.969], [8.263, 6.017, 1.388], [5.963, 0.453, 2.278], [2.657, 0.961, 9.352], [9.748, 3.362, 0.497], [5.219, 6.092, 1.246], [0.625, 8.289, 1.953], [9.409, 3.037, 3.468], [1.305, 4.345, 5.503], [10.58, 5.515, 2.447]], "Sn": [[4.685, 7.354, 10.463], [9.536, 1.597, 10.326], [8.573, 1.752, 4.814]], "Zn": [[4.843, 9.364, 4.311], [10.7, 2.317, 2.291], [4.326, 6.417, 3.05], [9.639, 1.502, 7.336], [7.036, 0.817, 8.127], [8.722, 4.478, 2.497], [0.861, 10.55, 5.82], [4.533, 1.88, 9.215], [1.718, 8.258, 3.636], [9.836, 6.216, 9.007], [10.376, 9.242, 8.828], [5.281, 4.173, 0.842], [1.913, 9.149, 0.773], [1.494, 7.116, 9.68], [2.486, 0.503, 3.269], [6.821, 7.258, 1.872], [1.943, 1.431, 0.325], [7.396, 7.258, 8.221], [2.517, 9.878, 8.584], [6.028, 4.031, 5.192], [8.116, 4.524, 10.73], [0.843, 5.502, 4.015], [7.359, 9.995, 2.86], [2.917, 4.296, 10.051], [1.696, 5.133, 7.221], [0.992, 2.539, 5.152], [6.615, 7.215, 5.129], [8.352, 9.435, 6.57], [3.554, 7.634, 6.117], [3.331, 4.629, 5.119], [0.437, 4.607, 0.779], [4.865, 5.104, 8.114], [4.0, 1.372, 6.087], [2.815, 3.52, 2.455]]}}, "structure_relaxed_by_dft": {"cubic_cell_side_angstrom": 10.792, "positions_angstrom": {"Ga": [[5.145, 1.812, 3.508], [1.688, 2.038, 8.139], [5.255, 9.586, 7.795], [6.645, 1.624, 0.933], [9.928, 7.048, 1.419], [7.756, 3.712, 7.751], [0.597, 7.849, 6.508]], "In": [[10.3, 10.075, 2.407], [4.697, 10.161, 0.79], [7.932, 9.478, 10.37]], "O": [[2.067, 1.241, 6.506], [10.751, 2.142, 8.73], [5.594, 0.838, 10.408], [3.105, 6.189, 9.839], [4.515, 2.727, 2.008], [4.189, 9.083, 9.228], [1.557, 2.22, 3.267], [3.524, 7.909, 4.069], [4.242, 2.937, 4.918], [8.798, 0.083, 3.591], [3.632, 8.332, 1.047], [8.175, 0.605, 0.685], [3.535, 5.792, 6.674], [5.744, 5.713, 4.276], [4.783, 3.723, 9.751], [2.377, 3.701, 8.269], [7.067, 3.408, 1.122], [10.427, 1.24, 5.543], [5.175, 8.711, 6.187], [6.22, 8.602, 0.436], [8.924, 7.911, 9.304], [1.211, 9.02, 9.74], [5.755, 6.59, 8.94], [6.744, 2.409, 4.245], [8.276, 5.115, 8.857], [6.102, 4.038, 7.076], [4.16, 0.352, 4.304], [7.907, 7.539, 6.399], [6.42, 8.391, 3.461], [0.584, 6.564, 7.869], [2.161, 8.934, 6.795], [6.988, 9.632, 8.392], [0.627, 7.19, 4.85], [2.747, 5.233, 3.269], [8.78, 3.097, 6.385], [1.08, 10.087, 3.885], [5.016, 0.719, 7.581], [0.036, 6.269, 10.678], [2.78, 0.049, 1.382], [7.965, 0.479, 6.386], [7.882, 2.308, 9.048], [9.301, 10.752, 9.176], [1.926, 3.384, 0.623], [10.303, 9.318, 6.827], [8.858, 8.721, 1.509], [0.084, 0.853, 0.959], [8.22, 5.999, 1.341], [5.952, 0.428, 2.277], [2.647, 0.958, 9.329], [9.708, 3.369, 0.505], [5.199, 6.069, 1.239], [0.608, 8.258, 1.932], [9.384, 3.028, 3.474], [1.302, 4.327, 5.487], [10.514, 5.486, 2.437]], "Sn": [[4.673, 7.328, 10.427], [9.51, 1.615, 10.288], [8.551, 1.738, 4.806]], "Zn": [[4.845, 9.335, 4.287], [10.66, 2.319, 2.285], [4.296, 6.419, 3.015], [9.602, 1.431, 7.337], [7.001, 0.842, 8.104], [8.649, 4.413, 2.44], [0.868, 10.496, 5.803], [4.52, 1.88, 9.191], [1.707, 8.209, 3.595], [9.819, 6.192, 8.989], [10.343, 9.215, 8.802], [5.27, 4.164, 0.864], [1.902, 9.127, 0.772], [1.505, 7.113, 9.636], [2.481, 0.492, 3.278], [6.794, 7.223, 1.877], [1.94, 1.425, 0.335], [7.396, 7.158, 8.207], [2.516, 9.863, 8.538], [6.013, 4.019, 5.154], [8.058, 4.527, 10.663], [0.807, 5.46, 4.0], [7.369, 9.921, 2.821], [2.929, 4.281, 10.032], [1.697, 5.115, 7.2], [0.991, 2.519, 5.146], [6.579, 7.182, 5.134], [8.291, 9.388, 6.588], [3.535, 7.617, 6.081], [3.327, 4.638, 5.082], [0.446, 4.601, 0.785], [4.823, 5.077, 8.081], [3.991, 1.382, 6.071], [2.808, 3.507, 2.455]]}}, "run_times": ["r²SCAN response to a field in our DFT code, 4 runs (99 to 102 atoms): 26 to 36 s each on one H100."]}